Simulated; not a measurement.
{"formula": "TlMnAs3S6", "space_group": "P31c", "property": "dielectric response", "method": {"name": "r²SCAN finite displacements for the vibrations and the Born charges, by forces and Berry phases, and PBEsol+U (U = 3.9 eV on Mn) perturbation theory for the electronic permittivity, at 0 K, in its magnetic order and averaged over that order's domains", "program": "dft", "known_error": "In our tests on magnetic insulators, nearly all with a U, PBEsol's electronic permittivity on its own structures was typically 17% above the measured one (17 crystals, whose mean errors ran from 5 to 40%), and in CrN, where it stood in as it does here, both permittivities were about 35% above those of one measured film."}, "notes": ["The indices and the reflectance, at normal incidence, hold well below the gap and above the vibrations, and the polarisability is by Clausius and Mossotti's relation. A single permittivity is a mean over directions, and the single index and the reflectance follow from the mean electronic permittivity. The principal indices are listed lowest first, and the birefringence is their spread.", "Tensors have x along a and y in the plane of a and b, and a Born tensor is that of the atom at its site's listed position, with a row for each direction of the field. An element's sites are numbered in the structure's order.", "The listed frequencies are harmonic, at Γ and transverse, with each degenerate set given once. Stability away from Γ wasn't calculated.", "The static permittivity is for a cell that keeps its shape, so it leaves out any part from a piezoelectric strain.", "The values leave out spin–orbit coupling.", "The remaining notes are on the crystal's structure and ground state.", "r²SCAN can choose the wrong magnetic order, or give one to a crystal that really has none."], "caution": "Some of these results are doubtful; see the notes after them.", "values": {"static_permittivity": 14.4, "electronic_permittivity": 7.17, "ionic_permittivity": 7.23, "refractive_index": 2.68, "principal_refractive_indices": [2.502, 2.502, 2.999], "birefringence": 0.497, "reflectance_below_the_gap": 0.208, "electronic_polarisability_Å3_per_formula_unit": 43.6, "static_permittivity_tensor": [[12.6, 0, 0], [0, 12.6, 0], [0, 0, 18.0]], "electronic_permittivity_tensor": [[6.26, 0, 0], [0, 6.26, 0], [0, 0, 9.0]], "born_charges_e": [{"site": "Tl", "mean": 2.07, "tensor": [[2.35, -0.45, 0], [0.45, 2.35, 0], [0, 0, 1.5]]}, {"site": "Mn", "mean": 2.43, "tensor": [[2.18, 0.04, 0], [-0.04, 2.18, 0], [0, 0, 2.94]]}, {"site": "As", "mean": 2.06, "tensor": [[0.92, -0.47, -0.05], [-0.24, 1.97, 0.01], [-0.15, -0.04, 3.29]]}, {"site": "S1", "mean": -1.73, "tensor": [[-1.03, -0.03, -0.25], [-0.13, -1.35, -0.23], [0.57, 0.24, -2.82]]}, {"site": "S2", "mean": -1.83, "tensor": [[-1.78, 0.52, -0.02], [0.71, -1.76, -0.04], [-0.34, -0.1, -1.95]]}], "infrared_active_frequencies_cm-1": [26, 40, 40, 44, 60, 67, 72, 92, 96, 111, 116, 121, 127, 129, 137, 151, 172, 175, 213, 215, 227, 232, 282, 283, 309, 318, 357, 363, 379, 387, 392], "permittivity_that_each_adds": [1.17, 0.01, 0.26, 0.63, 0.31, 0.9, 0.33, 0.0, 0.0, 0.01, 0.21, 0.12, 0.6, 0.13, 0.0, 0.0, 0.03, 0.66, 0.0, 0.32, 0.34, 0.02, 0.86, 0.0, 0.01, 0.03, 0.17, 0.0, 0.08, 0.01, 0.01], "other_optical_frequencies_cm-1": [41, 63, 83, 132, 141, 184, 218, 252, 311, 325, 381], "highest_polar_longitudinal_frequency_cm-1": 394}, "structure": {"cell": {"a": 9.848, "c": 6.467}, "sites": [["Tl", "2b", "1/3", "2/3", 0], ["Mn", "2a", 0, 0, 0.2302], ["As", "6c", 0.0784, 0.3686, 0.4336], ["S", "6c", 0.0344, 0.4966, 0.7033], ["S", "6c", 0.1163, 0.2402, 0.9823]], "relaxed_in": "r²SCAN", "starting_structure": "a measured one from the Crystallography Open Database"}, "ground_state": {"method": "r²SCAN", "program": "dft", "energy_above_hull_meV_per_atom": 4, "magnetic_order": "antiferromagnetic"}, "notes_on_the_results": {"notes": ["Those differ slightly, which adds to the error of any difference between the runs, and can by itself fail a check.", "Perturbation theory here doesn't take r²SCAN with spin, so the electronic permittivity is PBEsol+U's, on the same structure. HSE06 gave no electronic permittivity. The response to a field didn't converge with the k-points of our usual mesh, and no finer one was run. So PBEsol stood in for HSE06, with a U of 3.9 eV on Mn. In our tests PBEsol+U's value was 8 to 34% above HSE06's in seven magnets, and 81% in one with a narrow gap, so it doesn't compare well with another crystal's in HSE06.", "Of the 7.23 that the ions add to the mean permittivity, 1.17 comes from the vibration at 26 cm⁻¹ (kinetic energy 50% Tl, 22% S and 21% As), 0.90 from that at 67 cm⁻¹ (43% As, 33% S and 22% Tl) and 0.86 from that at 282 cm⁻¹ (74% S and 26% As). The polar vibrations' mean frequency, weighted by what each adds and taken over inverse squares, is 52 cm⁻¹.", "The lowest optical vibration's kinetic energy is 50% Tl, 22% S and 21% As, and the highest one's 75% S and 24% As.", "For comparison, the crystal was relaxed again and calculated wholly in PBEsol, with a U of 3.9 eV on Mn. Its volume there is 6.6% smaller. Its gap on the k-mesh is then 1.58 eV. That gives a mean electronic permittivity of 8.26 and a static one of 16.8, with the lowest vibration at 29 cm⁻¹. That relaxation, and any run in PBEsol with phonons or Berry phases, count in this record's times, but not in its values.", "A separate calculation in HSE06, on the structure that is given, and free to go on to a finer k-mesh, gave a mean electronic permittivity of 6.05.", "The remaining notes are on the crystal's structure and ground state.", "Without a U, the gap in r²SCAN of a compound with moments on an open d shell can be several times too narrow."]}, "run_times": {"this_property": ["r²SCAN finite-difference Γ-point phonons with their ground state (44 atoms, 16 k-points, spin-polarised): 53 min on 16 vCPUs (Intel Xeon).", "r²SCAN single point with Berry-phase polarisation, 67 runs (44 atoms, 30 k-points, spin-polarised): 45 s to 3.9 min each on 16 vCPUs, summing to 2.0 h.", "HSE06 single point (44 atoms, 6 k-points, spin-polarised): 69 s on 16 vCPUs (AMD EPYC).", "HSE06 DFPT permittivity and Born charges with their ground state (44 atoms, 6 k-points, spin-polarised): 1.8 h on 32 vCPUs (AMD EPYC).", "PBEsol+U single point, 2 runs (44 atoms, spin-polarised): 19 s (12 k-points) and 23 s (40 k-points) on 16 vCPUs (AMD EPYC).", "PBEsol+U single point with band energies, 8 runs (44 atoms, 40 k-points, spin-polarised): from 75 s (bands at 10 k-points) to 4.1 min (bands at 55 k-points) on 16 vCPUs, summing to 19 min.", "PBEsol+U DFPT permittivity and Born charges with their ground state (44 atoms, 6 k-points, spin-polarised): 20 min on 16 vCPUs (Intel Xeon).", "PBEsol+U DFPT permittivity and Born charges with their ground state (44 atoms, 16 k-points, further k-points of its own for the field's response, spin-polarised): 6.0 min on 16 vCPUs (Intel Xeon).", "PBEsol+U relaxation, 2 runs (44 atoms, spin-polarised): 47 s (12 k-points, 9 steps) and 50 s (40 k-points, 2 steps) on 16 vCPUs (AMD EPYC).", "PBEsol+U DFPT Γ-point phonons, permittivity and Born charges with their ground state (44 atoms, 24 k-points, further k-points of its own for the field's response, spin-polarised): 69 min on 16 vCPUs (Intel Xeon).", "Together these used 137 vCPU-hours."]}}